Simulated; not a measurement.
{"kind": "the pinning of a ferroelectric domain wall by a point defect", "material": "HfO₂", "phase": "the polar orthorhombic phase (Pca2₁), with its long axis a, its polar and spacer layers of oxygen stacked along b, and its polar axis c. Its non-polar parent is taken as the cubic fluorite", "condition": "on its own relaxed lattice", "wall": "180° wall on (100), with the tetragonal pattern reversed and the polar layers in register", "domains": "B is A under the operation (a,b,−c) about a cation's site of the cubic fluorite. The tetragonal pattern is the oxygen columns' alternating shift along a.", "route": "As the wall moves, the threefold oxygens pass through the cations' plane, into the next tetrahedron along c.", "defect": "F in place of O, with a charge of +1", "site": "at (0.25, 0.75, 0.25) of the non-polar parent's cell. The oxygen's site has 3 cation neighbours in A and 3 in B", "method": "Plane-wave PAW DFT at 0 K, with no applied field and no zero-point energy, in our DFT code, whose builds are named with the runs below. The main method is r²SCAN+rVV10, on whose forces the structures were relaxed. The periodic cell has 192 sites and two walls, and is 42 Å long. Its vectors are held at the clean cell's, midway through a step. The defect repeats every 7.1 Å along the wall, one to 51 Å², and every energy is for that area. A uniform background balances its charge, with no correction. Its images make a charged sheet, whose field can attract a wall that is more polarisable than a domain. One wall was put at 6 places, 2.6 Å apart. At each, the defect began on its own site, wherever the switching had carried that, and its diffusion wasn't searched. Deep in a domain the defect lies 11.8 Å or more from either wall. Each time DFT relaxed it, the learned potential PET-MAD then relaxed 11 shaken copies, and DFT tried the lowest other forms that it found, and those from the wall's other places, if any. PET-MAD also relaxed up to 12 starts each time with one nearby oxygen moved by about 1 Å. DFT tried up to three low forms from those, and any like forms from the other places, short of a hop, which lowered none of the structures. Switching carries the defect along, and a wall that leaves it behind wasn't calculated. A wall's stated distance leaves out any slide or lean of under a fifth of a step. At its lowest place, the host's moves and any empty site count from a clean cell whose wall lies only about there, which can shift them by 0.1 Å or more. A climbing elastic band joins each place to the next. It began on the clean wall's path, and on another too where PET-MAD found a lower one from other orders of the moving rows. The values in r²SCAN, PBEsol, LDA and HSE06 are single points on the main method's structures, stretched to each one's own lattice, which tend to agree better than separate relaxations would. Our DFT code's energies are on a shifted 2×2×1 k-mesh, at a cutoff of 540 eV (510 in HSE06). Its search for lower electronic states was on for each of those points, which were closed shells, without spin.", "numerical_checks": "For 55 cases in AlN, GaN and ZnO, a cell of 1.5 or 2 times the area, with longer columns, changed 54 bindings by 0.012 eV on average (7% of their mean size, and 0.15 eV at most, though some under 0.04 eV rose by half or more), and one by 0.22 eV, or 46% (GaN's N vacancy with a charge of +3, which took another form in the wider cell). But the barrier through the defect, less the clean wall's, fell in 46 of the 47 that have one, on average by about 100% of its mean size, and in nine enough to change its sign. For three defects in PbTiO₃, at 2.25 times the area, those two changes were 27% and 87%. For six at HfO₂'s Pbca wall, at twice the area, they were 7% and 104%, and for a charged vacancy the second changed sign. At another of HfO₂'s (010) walls three bindings fell by 8 to 38%, most for a charged vacancy that had held the wall partway through a step. So barriers, and such bindings, hold only for the cell that is named. Other walls of fluorites, and the niobates, hadn't been compared so. In 16 cases VASP's bindings on the same structures differed by 4% on average. Three times as many shaken copies changed none of 15 defects in AlN, HfO₂ and PbTiO₃ by over 1 meV, but shakes can miss a lower form altogether. Only fluorites can have had such starts, and the method says if they did. ", "series": ["The 180° wall on (100), with the tetragonal pattern reversed and the polar layers in register, moving so that the threefold oxygens pass through the cations' plane, into the next tetrahedron along c, in HfO₂, on its own relaxed lattice, with a defect at (0.25, 0.75, 0.25) of the non-polar parent's cell, in a supercell of 192 sites, changing the defect", "The 180° wall on (100), with the tetragonal pattern reversed and the polar layers in register, moving so that the threefold oxygens pass through the cations' plane, into the next tetrahedron along c, with F in place of O, with a charge of +1, at (0.25, 0.75, 0.25) of the non-polar parent's cell, in a supercell of 192 sites, changing the crystal"], "lab_check": "No measured wall energy, barrier or binding energy was found for HfO₂ or ZrO₂, so these values are unchecked. Of the first twelve 180° walls calculated in Hf₀.₅Zr₀.₅O₂, the main method's lowest is the one that is locally Pbca, which is the one that has been imaged (PMC8814215). That is a weak test, since earlier calculations agree. A preprint's line scans find more La at two of HfO₂'s walls than in the domains (arXiv:2603.15041), and our mark, set beforehand, was that La paired with a vacancy binds by over 0.05 eV at more than half of the walls. It does so at four of the six that were calculated, one of them by only 0.07 eV, and the other two give no binding, since the vacancy hops. That too is weak, as it tests only a sign, and our rule for telling a hop was settled after those runs.", "doubts": ["Some of these results are doubtful; see the notes after them."], "frame": "The wall lies in the xy plane, with the domain A above it and B below, and a step moves it upwards, so that B grows. From the non-polar parent, A's cations are shifted against its anions towards +x, and B's towards −x, and at a 90° wall both towards +z as well. A row is a line of atoms along x.", "meanings": "The binding energy is how far the lowest of the wall's places lies below the defect deep in the domain that it prefers. It's about zero or negative for a defect that repels the wall. It's counted from the named site, and another may be far lower even in a domain. The highest climb is the largest rise from any place to a later one as the wall passes, where steps beyond those calculated are taken to have the clean barrier.", "binding_energy_eV": {"r²SCAN+rVV10": 0.296, "r²SCAN": 0.308, "PBEsol": 0.28, "LDA": 0.274, "HSE06": 0.324}, "energy_deep_in_B_less_that_deep_in_A_eV": {"r²SCAN+rVV10": 0.0, "r²SCAN": 0.002, "PBEsol": 0.001, "LDA": 0.0, "HSE06": 0.003}, "clean_wall's_barrier_eV": {"r²SCAN+rVV10": 0.097, "r²SCAN": 0.09, "PBEsol": 0.103, "LDA": 0.124, "HSE06": 0.097}, "highest_climb_to_pass_the_defect_upwards_and_downwards_eV": {"r²SCAN+rVV10": [0.409, 0.407], "r²SCAN": [0.411, 0.413], "PBEsol": [0.396, 0.394], "LDA": [0.413, 0.407], "HSE06": [0.435, 0.439]}, "agreement": "The methods agree on the sign of the defect's binding energy to the wall, and span 15% of the largest value. The methods agree on the sign of the highest climb to pass the defect, in the harder direction, less the clean wall's barrier, and span 15% of the largest value.", "as_the_wall_passes": {"states": ["defect deep in A", "wall 5.2 Å below the defect", "top of band 1", "wall 2.6 Å below the defect", "top of band 2", "wall 0.0 Å above the defect", "top of band 3", "wall 0.8 Å above the defect", "top of band 4", "wall 5.2 Å above the defect", "top of band 5", "wall 7.8 Å above the defect", "defect deep in B"], "energies_eV": {"r²SCAN+rVV10": [0.0, -0.008, 0.111, -0.012, 0.092, -0.296, -0.269, -0.27, 0.065, 0.031, 0.113, 0.006, 0.0], "r²SCAN": [0.0, -0.008, 0.105, -0.012, 0.079, -0.308, -0.286, -0.292, 0.056, 0.028, 0.103, 0.006, 0.002], "PBEsol": [0.0, -0.009, 0.115, -0.013, 0.096, -0.28, -0.254, -0.258, 0.063, 0.031, 0.116, 0.007, 0.001], "LDA": [0.0, -0.009, 0.133, -0.015, 0.119, -0.274, -0.239, -0.239, 0.08, 0.037, 0.14, 0.008, 0.0], "HSE06": [0.0, -0.008, 0.115, -0.01, 0.086, -0.324, -0.302, -0.313, 0.059, 0.029, 0.111, 0.006, 0.003]}}, "in_r²SCAN+rVV10": {"clean_wall_energy_mJ_per_m2": 268, "single_domain": {"lattice_Å": {"a": 5.231, "b": 5.018, "c": 5.043}, "change_of_polarisation_as_the_wall_passes_by_Berry_phases_µC_per_cm2": 136.1}, "deep_in_A": {"F in place of O": {"distances_to_the_nearest_counter_ions_Å": [2.12, 2.26, 2.28, 3.27], "Bader_charge": -0.82}, "furthest_move_of_a_host_atom": "Hf, by 0.14 Å"}, "deep_in_B": {"F in place of O": {"distances_to_the_nearest_counter_ions_Å": [2.12, 2.26, 2.28, 3.27], "Bader_charge": -0.82}, "furthest_move_of_a_host_atom": "Hf, by 0.14 Å"}, "at_the_lowest_of_the_wall's_places": {"F in place of O": {"distances_to_the_nearest_counter_ions_Å": [2.11, 2.18, 2.6, 2.91], "Bader_charge": -0.81}, "furthest_move_of_a_host_atom": "O, by 0.17 Å"}}, "from_the_last_filled_level_to_the_first_empty_one_on_the_k-mesh_deep_in_A_deep_in_B_and_at_the_lowest_place_eV": {"about": "The charged sheet bends the bands across this cell, which can narrow these by 1 eV or more, and in a squat cell its images can widen them. So they're neither the crystal's gap nor a lone defect's level.", "r²SCAN+rVV10": [4.13, 4.24, 4.39], "HSE06": [5.19, 5.31, 5.44], "with_the_walls_and_no_defect": {"r²SCAN+rVV10": 4.75, "HSE06": 5.88}}, "structure_in_r²SCAN+rVV10": {"about": "The atoms within 3.9 Å of the defect at the lowest of the wall's places, in Å from it.", "atoms": ["F 0.000 0.000 0.000", "Hf -0.185 -1.941 0.799", "Hf 0.041 0.946 -1.960", "O 2.023 0.009 -1.399", "O -1.350 2.060 -0.741", "O -2.121 -0.930 1.144", "Hf 2.397 0.913 0.412", "O 0.467 -0.880 2.439", "O 1.099 1.744 1.784", "O 1.163 2.402 -0.727", "O -0.576 -0.864 -2.588", "O 1.168 -2.568 -0.689", "Hf -2.753 0.855 0.417", "O -1.433 1.829 1.917", "O 2.892 -0.909 1.142", "O -2.936 0.022 -1.459", "Hf -0.191 3.196 0.733", "O -1.343 -2.920 -0.748", "Hf -0.181 0.847 3.349", "Hf 2.515 -1.792 -2.193", "Hf -2.506 -1.795 -2.212"]}, "notes_on_the_results": {"doubts": ["At 1 of its places the flat wall was no minimum, and all or part of it moved with no barrier."]}, "run_times": ["r²SCAN+rVV10 relaxation of the unit cell in our DFT code, with starts or steps proposed by the learned potential PET-MAD, and its Berry phases (12 atoms): 73 s on 8 vCPUs (AMD EPYC).", "r²SCAN+rVV10 relaxations and elastic bands of a clean wall in our DFT code, with starts or steps proposed by the learned potential PET-MAD (96 atoms): 1,931 s on 8 vCPUs (AMD EPYC).", "r²SCAN+rVV10 single points in our DFT code, with a search for lower electronic states (96 atoms): 954 s on 8 vCPUs (AMD EPYC).", "r²SCAN+rVV10 relaxations and elastic bands of the clean wall in the defect's cell, in our DFT code, with starts or steps proposed by the learned potential PET-MAD (192 atoms): 2,864 s on 32 vCPUs (AMD EPYC).", "r²SCAN+rVV10 relaxations of the defect with the wall at one place, in our DFT code, with starts or steps proposed by the learned potential PET-MAD, 8 runs (192 atoms): 274 to 743 s each on 16 vCPUs (AMD EPYC, Intel Xeon).", "r²SCAN+rVV10 relaxations in our DFT code, where the defect's forms at the wall's places differed, from each other's (192 atoms): 1,294 s on 16 vCPUs (AMD EPYC).", "a search by the learned potential PET-MAD for forms of the defect with one anion moved far, and r²SCAN+rVV10 relaxations in our DFT code of any low ones, 8 runs (192 atoms): 90 to 271 s each on 16 vCPUs (AMD EPYC, Intel Xeon).", "r²SCAN+rVV10 elastic bands of one step of the wall, in our DFT code, with starts or steps proposed by the learned potential PET-MAD, 5 runs (192 atoms): 1,331 to 3,574 s each on 16 vCPUs (AMD EPYC, Intel Xeon).", "r²SCAN+rVV10 single points in our DFT code, with a search for lower electronic states, 2 runs (192 atoms): 1,357 to 3,160 s each on 16 vCPUs (AMD EPYC, Intel Xeon).", "r²SCAN relaxation of the unit cell in our DFT code, with starts or steps proposed by the learned potential PET-MAD, and its Berry phases (12 atoms): 61 s on 8 vCPUs (AMD EPYC).", "r²SCAN single points in our DFT code, with a search for lower electronic states, 2 runs (192 atoms): 1,471 to 2,786 s each on 16 vCPUs (AMD EPYC, Intel Xeon).", "PBEsol relaxation of the unit cell in our DFT code, with starts or steps proposed by the learned potential PET-MAD, and its Berry phases (12 atoms): 63 s on 8 vCPUs (AMD EPYC).", "PBEsol single points in our DFT code, with a search for lower electronic states, 2 runs (192 atoms): 311 to 1,106 s each on 16 vCPUs (AMD EPYC, Intel Xeon).", "LDA relaxation of the unit cell in our DFT code, with starts or steps proposed by the learned potential PET-MAD, and its Berry phases (12 atoms): 55 s on 8 vCPUs (AMD EPYC).", "LDA single points in our DFT code, with a search for lower electronic states, 2 runs (192 atoms): 309 to 880 s each on 16 vCPUs (AMD EPYC, Intel Xeon).", "HSE06 relaxation of the unit cell in our DFT code, with starts or steps proposed by the learned potential PET-MAD (12 atoms): 63 s on 8 vCPUs (AMD EPYC).", "HSE06 single points in our DFT code, with a search for lower electronic states (192 atoms): 183 s on one H200.", "HSE06 single points in our DFT code, with a search for lower electronic states (192 atoms): 10,667 s on 32 vCPUs (Intel Xeon)."]}